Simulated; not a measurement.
{"series": "The residual resistivity of aluminides with Ge on sites of Al, about 25 for each 100 of all the crystal's sites", "what_changes": "the host", "about": "These values are gathered from the members' own records, and the series may have further members that aren't given here. A pair of members is compared in the methods that have both. The methods disagree on it if two put it in opposite orders, each by more than any stated margin, and it's otherwise too close to tell if one is within that margin. Signs are counted likewise. A percentage is null where the mean size is within the margin. Agreement between methods doesn't show that they're right.", "quantities": [{"quantity": "the residual resistivity, in µΩ·cm", "methods_and_checks": ["The Kubo–Greenwood formula on plane-wave DFT in VASP, with our own extrapolation from an added scattering rate η to none, in three random supercells of about 200 sites, with their atoms at rest after relaxations by a learned potential and then PBEsol. The cells' scatter leaves a value unsure by several per cent or more, in all the methods alike, so close members' order is unsure. We didn't calculate whether a crystal would hold so much disorder. We compared about 680 of our results with about 3 defects for each 100 sites, in PBEsol, with the dilute limit by another method and program, which they needn't match exactly. In hosts with ample carriers, about 530 defects with no spin gave a median of 0.99 times that limit, with four fifths between 0.78 and 1.22 times, and all between 0.3 and 2.5. Another 70 weak scatterers, whose limit is under 5 µΩ·cm, gave 0.8 to 2.3 times, and 34 that were run with spin 0.2 to 1.9. In semimetals and other hosts with few carriers, 46 gave 0.1 to 3.3 times. That leaves out the cases that we call unresolved and ten whose guests lay in another place, and no larger amount was compared. The functionals share these errors, so their spread is no bound on them. This method narrowly passed its lab check on crystals. r²SCAN (or PBEsol, for three with moments) was off by a factor of 1.32 on average, where our limit for passing is 1.35, against the measured residual resistivities of 21 crystals with 2 to 26% of vacancies or solutes. It gave 0.6 to 1.3 times the measured value, but 3.5 times for one nitride whose perfect crystal is unstable. It put in the right order all ten pairs that differ only in amount, and whose measured values differ by over 20%. None had interstitials or exchanged atoms, and none was of NiAl, TiN, Ru, Mo, Rh or Ir."], "members": [{"member": "NiAl (CsCl type), with 25.0 for each 100 of all its sites, which is 50% of its Al sites", "r²SCAN": 16.3, "PBEsol": 17.6, "LDA": 18.2}, {"member": "RuAl (CsCl type), with 25.0 for each 100 of all its sites, which is 50% of its Al sites", "note": "In PBEsol and LDA a higher range of η moves the value by over 20%.", "r²SCAN": 7.3, "PBEsol": 8.2, "LDA": 8.3}], "agreement": {"margin": 2.0, "all methods": {"on_each_member's_sign": {"agree": 2, "disagree": 0}, "on_each_pair's_order": {"agree": 1, "disagree": 0}}, "PBEsol against r²SCAN": {"on_each_member's_sign": {"agree": 2, "disagree": 0}, "on_each_pair's_order": {"agree": 1, "disagree": 0}, "mean_difference": 1.1, "mean_absolute_difference_as_percent_of_the_mean_size": 9.3, "mean_absolute_difference_in_changes_between_members_as_percent_of_their_mean_size": 4.4}, "LDA against r²SCAN": {"on_each_member's_sign": {"agree": 2, "disagree": 0}, "on_each_pair's_order": {"agree": 1, "disagree": 0}, "mean_difference": 1.45, "mean_absolute_difference_as_percent_of_the_mean_size": 12.3, "mean_absolute_difference_in_changes_between_members_as_percent_of_their_mean_size": 10.0}}}]}